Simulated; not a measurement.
{"formula": "K2CaZnAs2", "space_group": "Ibam", "property": "relaxed structure and formation energy", "method": {"name": "r²SCAN+rVV10", "program": "dft"}, "notes": ["A learned potential took the relaxation's first steps, and DFT finished it. No distortion of lower symmetry was looked for, except any that an order of spins or orbitals brings, so the crystal may be unstable against one.", "The hull is built from a list of measured and predicted phases of these elements, in the same method. Most of those were relaxed by a learned potential and then loosely by DFT, which in a few left the potential's cell as it was.", "The formation energy is relative to bcc K, fcc Ca, hcp Zn and grey As.", "Our list of phases has no other structure of this formula, so none was compared.", "The gap in r²SCAN+rVV10 is typically 20 to 30% too narrow, by our tests."], "values": {"formation_energy_eV_per_atom": -0.781, "energy_above_hull_meV_per_atom": 37, "cohesive_energy_eV_per_atom": 2.76, "band_gap_eV": 1.36, "gap_is_direct": false, "least_direct_gap_eV": 1.63, "density_g_per_cm3": 3.3, "volume_Å3_per_atom": 28.01, "magnetic_order": "none", "dimensions_of_bonding": 3, "is_polar": false, "nearest_neighbours_Å": {"Zn–As": 2.63, "Ca–As": 2.88, "K–As": 3.23}, "neighbours": {"K": "5 As at 3.23 to 3.94 Å, 2 Zn at 3.50 Å, 2 Ca at 3.67 Å and 4 K (2 at 3.94 and 2 at 3.99 Å) [1 more As at 4.07 Å]", "Ca": "4 As at 2.88 Å and 2 Zn at 3.34 Å [CaAs₄ tetrahedron, angles 99 to 122°]", "Zn": "4 As at 2.63 Å and 2 Ca at 3.34 Å [ZnAs₄ tetrahedron, angles 100 to 116°]", "As": "2 Zn at 2.63 Å, 2 Ca at 2.88 Å and 5 K at 3.23 to 3.94 Å"}, "shortest_distances_of_other_pairs_Å": {"Ca–Ca": 3.37, "Zn–Zn": 3.37}, "lowest_mixture_of_other_formulas": [{"formula": "K4ZnAs2", "space_group": "R-3m", "share_of_atoms": 0.583, "formation_energy_eV_per_atom": -0.571, "structure_is_from": "the Materials Project"}, {"formula": "Ca2ZnAs2", "space_group": "Cmc2_1", "share_of_atoms": 0.417, "formation_energy_eV_per_atom": -1.164, "structure_is_by_analogy": true}], "energy_above_that_mixture_meV_per_atom": 37}, "structure": {"cell": {"a": 6.68, "b": 14.918, "c": 6.745}, "sites": [["K", "8j", 0.2234, 0.3203, 0], ["Ca", "4a", 0, 0, 0.25], ["Zn", "4b", 0.5, 0, 0.25], ["As", "8j", 0.2197, 0.5933, 0]], "relaxed_in": "r²SCAN+rVV10", "before_relaxation": {"source": "a calculated one from the Alexandria database", "space_group": "Ibam", "cell": {"a": 6.758, "b": 15.174, "c": 6.87}, "sites": [["K", "8j", 0.2197, 0.3202, 0], ["Ca", "4a", 0, 0, 0.25], ["Zn", "4b", 0.5, 0, 0.25], ["As", "8j", 0.2212, 0.5926, 0]]}}, "notes_on_the_results": {"notes": ["Through its 4 As, Ca shares edges with 2 Ca and 2 Zn, and corners with 4 Zn. Through its 4 As, Zn shares edges with 2 Ca and 2 Zn, and corners with 4 Ca. That count leaves out K.", "No moments survive from a start with parallel spins.", "The band gap is indirect, from a point near k = (0.43, 0.01, 0.05) to Γ. The least direct gap lies at Γ. Here k is in the reciprocal axes of the conventional cell."], "on_the_method": {"known_error": "On compounds with a large volume per atom in our tests, it missed measured formation enthalpies by 0.06 eV per atom and volumes by 1.7% on average. Its competing phases and elements may have used any of our builds. Put on one zero, their energies agreed within 0.13 meV per atom in nine of ten, but about one magnetic run in fifty ended in another state."}}, "run_times": {"relaxation_and_ground_state": ["The learned potential PET-MAD, first guess at the structure, which DFT may not use (12 atoms): 16 s on 4 vCPUs (Intel Xeon).", "r²SCAN+rVV10 single point, 2 runs (12 atoms): 20 s (120 k-points) and 26 s (32 k-points, spin-polarised) on 4 vCPUs (Intel Xeon).", "r²SCAN+rVV10 relaxation (12 atoms, 32 k-points, 6 steps): 28 s on 4 vCPUs (Intel Xeon).", "r²SCAN+rVV10 single point with band energies (12 atoms, 32 k-points, bands at 61 k-points): 11 s on 16 vCPUs (Intel Xeon).", "r²SCAN+rVV10 single point with band energies, 2 runs (12 atoms, 32 k-points): 17 s (bands at 10 k-points) and 29 s (bands at 29 k-points) on 4 vCPUs (Intel Xeon).", "Together these used 12 vCPU-minutes."]}}